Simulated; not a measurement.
{"formula": "ZnSn2O5", "space_group": "Cmcm", "property": "surface energy and band edges", "of": {"face": "(0 0 1)", "termination": "half a plane of ZnO, with O at 1.40 Å beneath it as cut"}, "method": {"name": "r²SCAN on a slab, with HSE06 for the band edges that are marked so", "program": "dft", "known_error": "In our tests on ten faces, ionisation energies were on average 0.4 eV off in HSE06 and 0.8 in r²SCAN, and up to 1.1 and 1.7 too low (MgO), and seven faces' affinities 0.3 and 0.4 eV off on average, and up to 0.9 and 1.2; the surface energy is untested."}, "notes": ["The band edges are the crystal's own, and leave out the face's states in the gap.", "The cut leaves half of one plane on each side, and a face that ends in a whole plane can have very different values.", "The cut breaks 14.8 Zn–O (1.95 to 2.34 Å) and 4.9 Sn–O (2.09 Å) bonds per nm², for the two new faces together.", "The slab is bare and stoichiometric. A learned potential (PET-OMat) chose its cut and starting positions, from which r²SCAN relaxed it, with its middle held. A reconstruction may have been missed.", "The values leave out spin–orbit coupling.", "The remaining notes are on the crystal's structure and ground state.", "The gap of an oxide of Zn, Cd, In or tetravalent Sn in r²SCAN is often half the real one."], "caution": "Some of these results are doubtful; see the notes after them.", "values": {"surface_energy_J_per_m2": 1.21, "ionisation_energy_eV": 7.09, "electron_affinity_eV": 5.47, "ionisation_energy_hse06_eV": 7.93, "electron_affinity_hse06_eV": 5.19, "gap_at_face_eV": 1.17, "filled_surface_states_above_valence_top_eV": 0.45, "tensile_surface_stress_averaged_over_directions_N_per_m": -1.0, "outer_atoms_move_out_from_slab_middle_A": {"O": -0.07, "Zn": -0.57}}, "structure": {"cell": {"a": 3.937, "b": 10.326, "c": 10.28}, "sites": [["Zn", "4c", 0, 0.1823, 0.25], ["Sn", "8f", 0, 0.1368, 0.567], ["O", "4c", 0, 0.7752, 0.25], ["O", "8f", 0, 0.0513, 0.1135], ["O", "8f", 0, 0.3076, 0.06]], "relaxed_in": "r²SCAN", "starting_structure": "a calculated one from the Alexandria database", "slab": {"atoms": 64, "thickness_A": 20.6, "surface_cell": {"a": 5.53, "b": 7.84, "gamma": 69.7}}}, "ground_state": {"method": "r²SCAN", "program": "dft", "energy_above_hull_meV_per_atom": 85, "magnetic_order": "none"}, "notes_on_the_results": {"notes": ["Relaxing forms new Zn–O bonds of 1.96 Å in place of severed ones.", "It moves Zn atoms by up to 2.2 Å, so the values are of a face that has rearranged, and may no longer end as it was cut.", "Another cut of this face gives 1.12 J/m², as the mean of its two sides."]}, "run_times": {"this_property": ["The learned potential PET-OMat, first guess at the structure, which DFT may not use (16 atoms): 12 s on 4 vCPUs (AMD EPYC).", "The learned potential PET-OMat, screening and relaxations of candidate slabs, 3 runs (at most 128 atoms): from 37 s (1 face) to 6.4 min (15 faces) on 16 vCPUs (Intel Xeon), summing to 7.8 min.", "r²SCAN relaxation in a fixed cell, 7 runs (cell with vacuum): from 18 s (32 atoms, 9 k-points, 5 steps) to 2.3 min (144 atoms, 4 k-points, 9 steps) on 16 vCPUs, summing to 5.1 min.", "r²SCAN relaxation in a fixed cell (16 atoms, 15 k-points, cell with vacuum, 5 steps): 27 s on 4 vCPUs (AMD EPYC).", "r²SCAN single point, 8 runs (cell with vacuum): from 14 s (32 atoms, 36 k-points) to 45 s (144 atoms, 4 k-points) on 16 vCPUs (AMD EPYC), summing to 3.5 min.", "r²SCAN single point, 9 runs: from 9 s (16 atoms, 108 k-points) to 47 s (32 atoms, 12 k-points, cell with vacuum) on 4 vCPUs (AMD EPYC), summing to 3.5 min.", "r²SCAN single point with band energies, 4 runs (cell with vacuum): from 36 s (32 atoms, 36 k-points, bands at 43 k-points) to 95 s (144 atoms, 4 k-points, bands at 12 k-points) on 16 vCPUs (AMD EPYC), summing to 4.5 min.", "r²SCAN single point with band energies, 2 runs (16 atoms, bands at 1 k-point): 9 s (81 k-points) and 9 s (48 k-points) on 4 vCPUs (AMD EPYC).", "HSE06 single point with band energies (16 atoms, 81 k-points, bands at 3 k-points): 44 s on 16 vCPUs (AMD EPYC).", "HSE06 single point, 4 runs (cell with vacuum): from 25 s (16 atoms, 16 k-points) to 3.8 min (96 atoms, 4 k-points) on 16 vCPUs (AMD EPYC), summing to 6.3 min.", "Together these used 7.7 vCPU-hours.", "These runs were for 4 cuts of its faces together."]}}